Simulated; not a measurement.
{"formula": "La6Ir2C", "space_group": "P2_1/c", "property": "Mössbauer parameters", "of": {"nucleus": "193Ir"}, "method": {"name": "r²SCAN", "program": "dft", "known_error": "These runs use's own PAW data, which differ from the ground state's."}, "notes": ["Spin–orbit coupling is left out, which can move the gradients at and beside Ir. In our tests it moved some heavy elements' by next to nothing, and Bi's in Bi₂Se₃ by over half."], "structure": {"cell": {"a": 6.887, "b": 7.388, "c": 11.968, "beta": 123.23}, "sites": [["La", "4e", 0.1136, 0.0593, 0.2404], ["La", "4e", 0.2415, 0.6904, 0.0693], ["La", "4e", 0.3739, 0.1701, 0.0607], ["Ir", "4e", 0.304, 0.0978, 0.7617], ["C", "2a", 0, 0, 0]], "relaxed_in": "r²SCAN", "starting_structure": "a calculated one from the Alexandria database"}, "values": {"sites": {"Ir": {"isomer_shift_mm_per_s": 2.76, "quadrupole_splitting_mm_per_s": 4.37, "Vzz_1e21_V_per_m2": 28.3, "asymmetry": 0.14, "Vzz_axis": "towards a neighbouring La"}}}, "ground_state": {"method": "r²SCAN", "program": "dft", "energy_above_hull_meV_per_atom": 32, "magnetic_order": "none"}, "notes_on_the_results": {"notes": ["The parameters are for atoms at rest. Velocities are for the γ ray of 73 keV. The splitting has the sign of eQVzz, for the ground level's tabulated quadrupole moment Q of +751 mb (Stone, IAEA, INDC(NDS)-0833, 2021).", "By Löwdin's projections in the DFT code, Ir's d orbitals hold 8.07 electrons, and dxy + dx²−y² − (dxz + dyz)/2 − dz² is +0.06, with z along the axis of Vzz. These counts move charge from anions to cations, so they compare only between sites with like neighbours, and to about 0.03 electron. A positive imbalance makes Vzz more positive, but uneven p orbitals, which aren't counted, often outweigh it.", "The isomer shift is against Ir metal, from the density at the nucleus by a straight line that is fitted to the measured shifts of 7 sites. So few sites make the known error itself unsure, and five of them are complex ions, which we calculated in salts of our own choice."]}, "run_times": {"this_property": ["r²SCAN single point with electric field gradients (18 atoms, 400 k-points): 1.8 min on 16 vCPUs (Intel Xeon).", "r²SCAN single point with electric field gradients on a coarser k-mesh as a check (18 atoms, 200 k-points): 4.1 min on 4 vCPUs (Intel Xeon).", "r²SCAN single point (18 atoms, 200 k-points): 47 s on 16 vCPUs (AMD EPYC).", "Together these used 58 vCPU-minutes."]}}